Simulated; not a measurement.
{"material": "amorphous SiO₂/largely crystalline HfO₂ with an oxide layer of 75% Nb and 25% Ta", "family": "dipole layers between amorphous silica and largely crystalline hafnia", "design": {"dopant": "Ta", "codopant": "Nb", "share": 75}, "added_cations_1e14_per_cm2": {"Nb": 5.44, "Ta": 1.81}, "method": "Learned potentials made this structure. NEP89 quenched the two films, and PET-MAD relaxed them, and then, with every mass set to 25 u, melted the middle of the stack at 5000 K, held it at 3200 K for 4.5 ps, cooled it to 1400 K in 9 ps and then to 100 K, and relaxed it. r²SCAN at 500 eV (PAW, Γ point, dipole correction) then relaxed it for up to 12 steps, towards 0.12 eV/Å. Atoms tagged 0 stayed where the potentials put them, and those tagged 2 moved as one body. The undoped stacks' and crystalline oxides' values were calculated beforehand in the DFT code, with the same PAW files. A threshold shift is the vacuum step of a blank, which is the same stack with a layer of HfO₂, less this stack's.", "check_against_measurements": "This method missed its check: for six elements, differences between mean shifts were 0.32 V off, where 0.25 was allowed and predicting no change gives 0.44. That supports a large change's direction, and not its size. The other quantities are unchecked. No measured shift was compared for Nb.", "limits": "There is no silicon channel, gate metal or fixed charge, and the layer was put at the interface by hand. The potentials have no explicit long-range electrostatics. PET-MAD's energies favour large dipoles more than r²SCAN's do, so it probably exaggerates differences between layers. The slab's free faces can set its gap. The melt's height is fixed by an assumed volume for each oxide, which the added thickness mostly repeats.", "note": "This is one small glass. Its step scatters from glass to glass by 0.6 to 1.2 V, depending on the layer, so only the mean of many is a prediction. A state's shares are as the DFT code divides it among the atoms, and another division would give other shares.", "zero_of_the_shifts": "The blank only adds HfO₂ to HfO₂, which should shift nothing, yet its vacuum step lies 0.26 ± 0.05 V from that of the stack with no layer, for an unknown cause. So the zero of these shifts is unsure by about that much, and those from the blank were mostly more negative than the measured ones.", "threshold_shift_of_all_cells_V": {"mean": -0.292, "standard_error": 0.065, "cells": 128, "mean_from_the_stack_with_no_layer": -0.027}, "r2SCAN": {"vacuum_step_hafnia_less_silica_eV": -1.64, "slab_gap_eV": 3.605, "highest_filled_state_shares": {"O": 0.96, "Si": 0.0, "Hf": 0.03, "Nb": 0.01, "Ta": 0.0}, "lowest_empty_state_shares": {"O": 0.31, "Si": 0.01, "Hf": 0.01, "Nb": 0.65, "Ta": 0.03}, "threshold_shift_V": 0.056, "largest_force_left_eV_per_angstrom": 0.08, "dopants": {"Nb": {"effective_coordination_number": 4.09, "oxygen_bond_angstrom": 1.885, "share_of_its_oxygens_on_Si": 0.1, "share_of_its_oxygens_on_Hf": 0.29}, "Ta": {"effective_coordination_number": 4.62, "oxygen_bond_angstrom": 1.926, "share_of_its_oxygens_on_Si": 0.0, "share_of_its_oxygens_on_Hf": 0.5}}, "Si_O_Si_bridges": 47, "oxygens_on_one_Si": 2, "O_O_bonds": 0}, "structure_from_the_learned_potentials": {"cell_angstrom": [10.5, 10.5, 30.0], "elements": "O O Si O O O O Si O O O Si O O O Si O Si Si O O O O O O O Si O Si Si O O O Si O O Si O Si O Si O O O O Si O O Si O Si O O O O Si O O Si O O Si Si O O Si Si O Si Si O O O Hf O Hf O Hf Hf Hf Hf Hf O O O O O Hf O O O O O O O Hf O Hf O Hf O Hf O O Hf O Hf O Hf O O O Hf O O O O Hf O O O O O Hf O Hf Hf O O O Hf O Hf O O O O Hf O Hf O O O O O Nb Nb O O O O O O O O O O Ta Nb Nb O Ta O O Nb O O O O O Nb O", "tags": "0111011001111001111101001101100101010000011001100000110001111011000011011112221212222212111212112221222111221211112221221212112112111111222221211111111111111111111111111111", "positions_angstrom": [[8.967, 6.445, 8.306], [9.312, 0.416, 12.856], [1.396, 3.453, 12.097], [5.033, 6.732, 9.904], [9.405, 0.626, 8.192], [8.766, 6.387, 12.516], [9.256, 4.874, 10.418], [9.169, 3.607, 6.438], [5.308, 5.463, 5.479], [5.628, 3.287, 13.37], [7.654, 9.006, 12.545], [7.653, 7.466, 12.005], [3.763, 7.85, 11.913], [7.286, 8.563, 8.07], [1.901, 3.538, 7.719], [1.419, 0.712, 11.377], [8.236, 0.021, 10.455], [2.044, 4.376, 9.103], [9.551, 10.303, 9.539], [2.977, 9.331, 9.812], [4.008, 9.13, 7.559], [3.636, 4.693, 9.224], [6.119, 5.39, 7.911], [0.86, 5.498, 8.98], [2.658, 1.374, 10.577], [6.948, 1.256, 12.34], [3.455, 10.267, 8.555], [8.021, 3.825, 12.381], [3.348, 9.32, 11.405], [6.698, 5.622, 6.36], [3.082, 10.198, 5.397], [0.344, 0.276, 10.304], [2.336, 0.606, 7.731], [7.967, 0.023, 12.044], [7.866, 4.524, 6.012], [0.826, 1.934, 12.244], [9.377, 0.523, 6.566], [7.292, 7.122, 6.004], [1.704, 3.716, 6.117], [3.676, 7.601, 5.264], [1.979, 0.696, 6.136], [2.019, 9.914, 12.159], [6.18, 6.921, 12.351], [3.804, 6.419, 7.443], [4.608, 0.813, 9.077], [4.405, 3.662, 12.357], [4.553, 10.44, 11.579], [8.884, 2.026, 6.113], [8.414, 7.812, 8.981], [9.402, 3.874, 8.023], [4.685, 5.792, 8.634], [0.396, 0.261, 5.988], [1.659, 3.733, 10.529], [1.945, 4.577, 15.82], [2.661, 4.949, 5.554], [9.754, 5.168, 8.928], [0.123, 4.007, 5.755], [0.184, 4.441, 12.594], [7.135, 2.69, 13.138], [4.352, 5.213, 11.95], [7.762, 7.511, 10.402], [7.172, 8.71, 6.436], [9.198, 4.886, 12.027], [4.789, 2.695, 11.081], [8.358, 9.813, 6.067], [4.127, 9.036, 5.942], [3.829, 6.07, 5.861], [2.122, 2.226, 5.56], [4.828, 6.68, 11.517], [4.275, 1.252, 10.614], [5.762, 9.239, 5.77], [9.716, 8.742, 9.17], [2.103, 2.313, 19.266], [7.513, 3.287, 19.381], [3.308, 9.507, 14.789], [3.85, 9.48, 23.202], [0.348, 5.599, 24.682], [2.097, 1.644, 24.305], [3.901, 8.587, 19.403], [7.345, 4.236, 23.212], [5.594, 5.836, 20.578], [2.098, 6.896, 24.31], [9.088, 5.646, 22.73], [7.35, 8.044, 24.736], [9.086, 0.396, 22.718], [0.348, 8.042, 24.732], [7.365, 9.714, 21.119], [0.348, 4.233, 23.207], [7.318, 6.967, 20.856], [3.944, 9.871, 21.076], [3.8, 9.036, 17.384], [5.601, 8.366, 22.921], [5.76, 4.434, 18.93], [2.097, 5.645, 22.726], [3.868, 7.099, 20.85], [0.514, 8.524, 19.342], [7.345, 2.791, 24.734], [7.347, 9.482, 23.202], [9.094, 3.12, 22.918], [9.145, 5.998, 20.648], [9.097, 8.366, 22.918], [0.347, 9.481, 23.203], [7.342, 0.349, 24.676], [0.394, 4.545, 21.114], [7.279, 8.458, 19.444], [0.071, 9.689, 20.953], [9.093, 1.645, 24.304], [5.596, 3.119, 22.92], [2.293, 0.862, 20.604], [5.599, 5.648, 22.728], [4.254, 1.894, 20.205], [0.454, 7.038, 20.799], [0.313, 3.272, 19.495], [0.597, 2.267, 14.758], [3.849, 0.346, 24.675], [2.099, 3.116, 22.915], [0.348, 2.789, 24.727], [9.117, 0.692, 20.637], [5.595, 0.396, 22.716], [3.848, 8.041, 24.732], [7.614, 6.024, 17.264], [2.098, 8.366, 22.918], [7.267, 4.483, 21.081], [5.599, 6.895, 24.314], [5.689, 9.848, 19.082], [3.718, 3.56, 18.907], [5.596, 1.642, 24.305], [9.136, 7.578, 19.201], [3.828, 4.546, 20.912], [0.34, 0.348, 24.675], [5.702, 0.619, 20.649], [8.486, 10.212, 18.945], [2.158, 5.949, 20.619], [6.754, 1.786, 18.097], [2.192, 7.341, 18.918], [0.41, 1.735, 20.931], [7.344, 5.599, 24.692], [9.096, 6.896, 24.314], [3.844, 2.788, 24.734], [3.848, 4.233, 23.209], [2.095, 0.394, 22.722], [9.09, 4.614, 19.225], [3.848, 5.598, 24.684], [5.584, 7.266, 19.003], [0.213, 8.864, 17.3], [5.72, 5.721, 16.942], [9.665, 1.148, 14.555], [2.135, 9.866, 19.326], [2.138, 7.471, 15.976], [0.429, 3.026, 17.414], [3.843, 5.522, 17.648], [2.856, 3.425, 12.871], [5.826, 4.378, 15.909], [1.892, 0.656, 16.556], [8.906, 0.651, 16.254], [8.093, 2.282, 14.395], [0.106, 6.182, 17.356], [1.969, 5.983, 17.048], [9.026, 7.272, 16.875], [4.723, 9.012, 15.836], [9.188, 2.133, 19.175], [7.45, 0.224, 17.312], [7.299, 1.838, 20.817], [9.115, 7.444, 15.176], [1.774, 2.664, 16.32], [7.571, 8.686, 17.324], [6.05, 10.369, 15.994], [3.496, 2.793, 17.089], [5.349, 7.237, 15.732], [1.908, 4.752, 18.953], [1.532, 9.449, 15.948], [0.318, 9.961, 14.713]]}, "structure_after_r2SCAN": {"cell_angstrom": [10.5, 10.5, 30.0], "elements": "O O Si O O O O Si O O O Si O O O Si O Si Si O O O O O O O Si O Si Si O O O Si O O Si O Si O Si O O O O Si O O Si O Si O O O O Si O O Si O O Si Si O O Si Si O Si Si O O O Hf O Hf O Hf Hf Hf Hf Hf O O O O O Hf O O O O O O O Hf O Hf O Hf O Hf O O Hf O Hf O Hf O O O Hf O O O O Hf O O O O O Hf O Hf Hf O O O Hf O Hf O O O O Hf O Hf O O O O O Nb Nb O O O O O O O O O O Ta Nb Nb O Ta O O Nb O O O O O Nb O", "tags": "0111011001111001111101001101100101010000011001100000110001111011000011011112221212222212111212112221222111221211112221221212112112111111222221211111111111111111111111111111", "positions_angstrom": [[8.967, 6.445, 8.306], [9.284, 0.499, 13.251], [1.409, 3.452, 12.094], [5.048, 6.749, 9.887], [9.405, 0.626, 8.192], [8.76, 6.363, 12.54], [9.242, 4.864, 10.425], [9.169, 3.607, 6.438], [5.308, 5.463, 5.479], [5.623, 3.33, 13.425], [7.82, 9.008, 12.579], [7.695, 7.487, 12.012], [3.75, 7.835, 11.891], [7.286, 8.563, 8.07], [1.901, 3.538, 7.719], [1.464, 0.73, 11.435], [8.408, 0.156, 10.634], [2.036, 4.368, 9.107], [9.601, 10.353, 9.58], [2.966, 9.344, 9.812], [4.008, 9.13, 7.559], [3.626, 4.704, 9.239], [6.119, 5.39, 7.911], [0.86, 5.498, 8.98], [2.71, 1.4, 10.656], [6.982, 1.246, 12.481], [3.455, 10.267, 8.555], [8.084, 3.768, 12.47], [3.362, 9.314, 11.398], [6.698, 5.622, 6.36], [3.082, 10.198, 5.397], [0.436, 0.304, 10.305], [2.336, 0.606, 7.731], [8.091, 0.074, 12.219], [7.866, 4.524, 6.012], [0.876, 1.929, 12.345], [9.377, 0.523, 6.566], [7.292, 7.122, 6.004], [1.704, 3.716, 6.117], [3.676, 7.601, 5.264], [1.979, 0.696, 6.136], [2.062, 9.915, 12.196], [6.191, 7.025, 12.348], [3.804, 6.419, 7.443], [4.608, 0.813, 9.077], [4.439, 3.679, 12.354], [4.594, 10.408, 11.557], [8.884, 2.026, 6.113], [8.414, 7.812, 8.981], [9.402, 3.874, 8.023], [4.685, 5.792, 8.634], [0.396, 0.261, 5.988], [1.622, 3.687, 10.507], [1.525, 4.693, 16.546], [2.661, 4.949, 5.554], [9.754, 5.168, 8.928], [0.123, 4.007, 5.755], [0.208, 4.452, 12.587], [7.125, 2.7, 13.248], [4.447, 5.224, 11.928], [7.776, 7.509, 10.409], [7.172, 8.71, 6.436], [9.208, 4.864, 12.041], [4.858, 2.677, 11.114], [8.358, 9.813, 6.067], [4.127, 9.036, 5.942], [3.829, 6.07, 5.861], [2.122, 2.226, 5.56], [4.862, 6.708, 11.502], [4.318, 1.244, 10.628], [5.762, 9.239, 5.77], [9.686, 8.78, 9.217], [1.768, 2.488, 20.087], [7.172, 3.435, 20.119], [2.934, 9.583, 15.554], [3.507, 9.656, 23.974], [0.005, 5.775, 25.454], [1.754, 1.82, 25.077], [3.552, 8.733, 20.18], [7.002, 4.412, 23.984], [5.253, 5.99, 21.338], [1.755, 7.072, 25.082], [8.745, 5.823, 23.502], [7.007, 8.22, 25.509], [8.742, 0.572, 23.491], [0.004, 8.218, 25.505], [7.036, 9.879, 21.875], [0.004, 4.409, 23.979], [6.966, 7.139, 21.618], [3.589, 10.036, 21.854], [3.416, 9.173, 18.166], [5.257, 8.542, 23.693], [5.415, 4.571, 19.67], [1.754, 5.822, 23.499], [3.524, 7.254, 21.634], [0.166, 8.664, 20.098], [7.002, 2.967, 25.506], [7.004, 9.658, 23.974], [8.751, 3.296, 23.69], [8.792, 6.157, 21.414], [8.754, 8.542, 23.69], [0.003, 9.657, 23.976], [6.999, 0.525, 25.448], [0.059, 4.699, 21.882], [6.932, 8.62, 20.186], [-0.283, 9.84, 21.709], [8.75, 1.822, 25.076], [5.253, 3.296, 23.693], [1.937, 1.006, 21.375], [5.256, 5.824, 23.5], [3.941, 2.044, 20.93], [0.105, 7.197, 21.57], [-0.032, 3.417, 20.26], [0.282, 2.295, 15.303], [3.506, 0.522, 25.447], [1.756, 3.293, 23.687], [0.005, 2.966, 25.5], [8.761, 0.837, 21.388], [5.252, 0.573, 23.489], [3.505, 8.217, 25.504], [7.254, 6.11, 18.017], [1.755, 8.543, 23.69], [6.92, 4.645, 21.837], [5.256, 7.071, 25.087], [5.323, 9.981, 19.87], [3.359, 3.701, 19.651], [5.252, 1.818, 25.077], [8.785, 7.714, 19.961], [3.476, 4.701, 21.652], [-0.004, 0.525, 25.447], [5.349, 0.762, 21.424], [8.146, 10.377, 19.667], [1.807, 6.101, 21.383], [6.496, 1.946, 18.767], [1.848, 7.481, 19.694], [0.059, 1.883, 21.7], [7.001, 5.776, 25.464], [8.753, 7.073, 25.086], [3.501, 2.965, 25.506], [3.505, 4.409, 23.981], [1.752, 0.57, 23.494], [8.747, 4.768, 19.998], [3.504, 5.775, 25.456], [5.23, 7.402, 19.766], [-0.153, 8.99, 18.052], [5.365, 5.806, 17.678], [9.382, 1.165, 15.038], [1.779, 10.02, 20.097], [1.78, 7.575, 16.774], [0.098, 3.085, 18.15], [3.478, 5.593, 18.395], [2.88, 3.491, 12.836], [5.444, 4.488, 16.612], [1.478, 0.752, 17.223], [8.479, 0.795, 16.751], [7.901, 2.341, 14.636], [-0.254, 6.297, 18.141], [1.601, 6.069, 17.814], [8.663, 7.369, 17.631], [4.344, 9.131, 16.624], [8.851, 2.286, 19.947], [7.154, 0.376, 17.977], [6.937, 1.996, 21.544], [8.761, 7.534, 15.935], [1.384, 2.766, 16.984], [7.248, 8.819, 18.068], [5.666, 10.488, 16.785], [3.044, 2.892, 17.844], [4.968, 7.356, 16.539], [1.534, 4.908, 19.703], [1.139, 9.53, 16.661], [-0.058, 9.96, 15.369]]}, "run_times": ["melt and quench of 2 cells with the learned potential PET-MAD, 64 runs (172 atoms): 2,526 to 6,703 s each on 4 vCPUs (AMD EPYC, Intel Xeon).", "r²SCAN relaxation, 128 runs (172 atoms): 105 to 1,336 s each on 16 vCPUs (AMD EPYC, Intel Xeon).", "HSE06 single point, 4 runs (172 atoms): 536 to 884 s each on 16 vCPUs (AMD EPYC)."]}